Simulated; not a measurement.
{"formula": "C13H9CoN5O5", "space_group": "C2/c", "property": "relaxed structure and formation energy", "method": {"name": "r²SCAN+rVV10", "program": "dft", "known_error": "On molecular and organic crystals with hydrogen in our tests, none with a Hubbard U, it put 14 formation energies 0.1 eV per atom below their measured enthalpies, and made volumes 5% too small, on average. Its competing phases and elements may have used any of our builds. Put on one zero, their energies agreed within 0.13 meV per atom in nine of ten, but about one magnetic run in fifty ended in another state."}, "notes": ["The hull is built from a list of measured and predicted phases of these elements, in the same method. Most of those were relaxed by a learned potential and then loosely by DFT, which in a few left the potential's cell as it was.", "In our tests the cohesive energies of 22 transition metals missed by 0.4 eV per atom on average, and a compound carries its elements' errors in proportion.", "The formation energy leaves out zero-point energy, which matters with so much hydrogen.", "An organic compound can lie far above the hull and still keep, since its bonds change only over high barriers.", "The groups are judged by their atoms' distances, and leave out bonds to metals.", "A label such as C1 counts that element's sites, in the structure's order.", "The formation energy is relative to ferromagnetic fcc Co (lower in r²SCAN+rVV10 than its usual form), graphite, O₂ molecules, N₂ molecules and H₂ molecules.", "Our list of phases has no other structure of this formula, so none was compared.", "Without a U, the gap in r²SCAN+rVV10 of a compound with moments on an open d shell can be several times too narrow.", "r²SCAN+rVV10 can choose the wrong magnetic order, or give one to a crystal that really has none."], "caution": "Some of these results are doubtful; see the notes after them.", "structure": {"cell": {"a": 12.347, "b": 13.637, "c": 7.371, "beta": 94.43}, "sites": [["Co", "4a", 0, 0, 0], ["C", "4e", 0, 0.1752, 0.25], ["C", "4e", 0, 0.2853, 0.25], ["C", "4e", 0, 0.4888, 0.25], ["C", "8f", 0.0812, 0.3355, 0.1676], ["C", "8f", 0.0839, 0.4374, 0.1768], ["C", "8f", 0.1785, 0.409, 0.5934], ["C", "8f", 0.2204, 0.1096, 0.4587], ["C", "8f", 0.2299, 0.0473, 0.9241], ["O", "4e", 0, 0.9176, 0.25], ["O", "8f", 0.0375, 0.1337, 0.1159], ["O", "8f", 0.0873, 0.2214, 0.7464], ["N", "4e", 0, 0.822, 0.25], ["N", "8f", 0.1638, 0.023, 0.4686], ["N", "8f", 0.1723, 0.4903, 0.1146], ["H", "4e", 0, 0.568, 0.25], ["H", "8f", 0.1123, 0.3602, 0.6145], ["H", "8f", 0.1417, 0.294, 0.1018], ["H", "8f", 0.1847, 0.1786, 0.4928], ["H", "8f", 0.2078, 0.1234, 0.9092]], "relaxed_in": "r²SCAN+rVV10", "before_relaxation": {"source": "a measured one from the Crystallography Open Database", "space_group": "C2/c", "cell": {"a": 12.51, "b": 13.671, "c": 7.548, "beta": 92.31}, "sites": [["Co", "4a", 0, 0, 0], ["C", "4e", 0, 0.1745, 0.25], ["C", "4e", 0, 0.2852, 0.25], ["C", "4e", 0, 0.4874, 0.25], ["C", "8f", 0.0813, 0.3356, 0.1693], ["C", "8f", 0.0834, 0.4365, 0.1777], ["C", "8f", 0.1788, 0.4106, 0.5897], ["C", "8f", 0.221, 0.1071, 0.4603], ["C", "8f", 0.2307, 0.047, 0.9215], ["O", "4e", 0, 0.9178, 0.25], ["O", "8f", 0.0354, 0.134, 0.1161], ["O", "8f", 0.0852, 0.2227, 0.7484], ["N", "4e", 0, 0.8207, 0.25], ["N", "8f", 0.1642, 0.0221, 0.4673], ["N", "8f", 0.1733, 0.4901, 0.1129], ["H", "4e", 0, 0.5554, 0.25], ["H", "8f", 0.1247, 0.365, 0.6051], ["H", "8f", 0.1337, 0.3018, 0.1102], ["H", "8f", 0.1941, 0.1686, 0.4863], ["H", "8f", 0.2133, 0.113, 0.914]]}}, "values": {"formation_energy_eV_per_atom": -0.193, "energy_above_hull_meV_per_atom": 321, "cohesive_energy_eV_per_atom": 5.18, "band_gap_eV": 1.68, "gap_is_direct": true, "least_direct_gap_eV": 1.68, "density_g_per_cm3": 2.01, "volume_Å3_per_atom": 9.37, "magnetic_order": "ferromagnetic", "kind_of_order_is_decided_in_this_method": false, "net_moment_μB_per_formula_unit": 3.0, "covalent_groups_of_non_metals_per_formula_unit": {"C13H9N4O2": 1, "NO3": 1}, "dimensions_of_bonding": 3, "is_polar": false, "nearest_neighbours_Å": {"C–H": 1.07, "O–N": 1.23, "C–O": 1.26, "C–N": 1.32, "C–C": 1.36, "Co–O": 2.05}, "neighbours": {"Co": "4 O (2 at 2.05 and 2 at 2.16 Å) and 2 N at 2.08 Å [CoO₄N₂ octahedron, angles 83 to 97°]", "C1": "2 O at 1.26 Å (127° apart) and 1 C at 1.50 Å", "C2": "3 C (2 at 1.39 and 1 at 1.50 Å)", "C3 and C4": "1 H at 1.08 Å and 2 C at 1.39 Å (C–C–C 119 to 120°)", "C5": "2 C at 1.39 Å and 1 N at 1.41 Å", "C6 and C7": "1 H at 1.07 to 1.08 Å, 1 C at 1.36 Å and 1 N at 1.38 Å (C–C–N 106 to 110°)", "C8": "1 H at 1.08 Å and 2 N at 1.32 and 1.36 Å (N–C–N 111°)", "O1": "1 N at 1.30 Å and 2 Co at 2.16 Å", "O2": "1 C at 1.26 Å and 1 Co at 2.05 Å (C–O–Co 130°)", "O3": "1 N at 1.23 Å", "N1": "3 O (2 at 1.23 and 1 at 1.30 Å)", "N2": "2 C at 1.32 and 1.38 Å (107° apart) and 1 Co at 2.08 Å", "N3": "3 C (1 at 1.36, 1 at 1.38 and 1 at 1.41 Å)", "H1, H2, H3, H4 and H5": "1 C at 1.07 to 1.08 Å"}, "shortest_distances_of_other_pairs_Å": {"Co–Co": 3.69}, "lowest_mixture_of_other_formulas": [{"formula": "NH4CH2O2N", "space_group": "Ibam", "share_of_atoms": 0.5, "formation_energy_eV_per_atom": -0.731, "structure_is_from": "the Materials Project"}, {"formula": "C", "share_of_atoms": 0.336}, {"formula": "N2", "space_group": "P4_2/mnm", "share_of_atoms": 0.061, "formation_energy_eV_per_atom": -0.047, "structure_is_from": "the Materials Project"}, {"formula": "CoCO3", "space_group": "R-3c", "share_of_atoms": 0.061, "formation_energy_eV_per_atom": -1.426, "structure_is_from": "the Materials Project"}, {"formula": "Co3O4", "space_group": "Fd-3m", "share_of_atoms": 0.042, "formation_energy_eV_per_atom": -1.409, "structure_is_from": "the Materials Project"}], "energy_above_that_mixture_meV_per_atom": 321}, "measured": ["Measured at an unlisted temperature: a = 12.510 Å, b = 13.671 Å, c = 7.548 Å and β = 92.31° (Su et al., CrystEngComm, 2009; COD 7200808). The relaxed volume is 4.1% smaller. In the measured cell, the relaxed fractional coordinates put every atom but H within 0.04 Å of its measured place, and every H within 0.19 Å. A measured place of H is often rough, above all where it was found with X-rays, which hardly see H and put it too near the atom that it is bonded to."], "notes_on_the_results": {"notes": ["DFT reaches this structure both by itself and after a learned potential has taken the relaxation's first steps. No distortion of lower symmetry was looked for, except any that an order of spins or orbitals brings, so the crystal may be unstable against one.", "The lowest orders that were compared lie within 1 meV per magnetic atom of each other, so in this method the crystal would order only below about 10 K, if at all, unless other pairs of spins couple more strongly.", "Through its 4 O, Co shares corners with 2 Co (Co–O–Co 117°) and 2 N. Through its 3 O, N1 shares corners with 2 Co. That count leaves out C.", "The magnetic order is undecided, since the lowest states are too close to rank with confidence.", "The band gap is direct, at the zone-boundary point k = (0.5, 0.5, 0). Both edges of the gap belong to the minority spin. The valence bands are as high at the zone-boundary point k = (0, 1, 0), to within 0.01 eV. Here k is in the reciprocal axes of the conventional cell."]}, "run_times": {"relaxation_and_ground_state": ["The learned potential PET-OMat, first guess at the structure, which DFT may not use (66 atoms): 26 s on 4 vCPUs (Intel Xeon).", "r²SCAN+rVV10 single point, 12 runs: from 7 s (66 atoms, 16 k-points, light settings) to 68 s (132 atoms, 32 k-points, spin-polarised) on 16 vCPUs (AMD EPYC), summing to 5.8 min.", "r²SCAN+rVV10 relaxation, 3 runs (66 atoms, spin-polarised): from 25 s (16 k-points, 2 steps) to 71 s (16 k-points, 12 steps) on 16 vCPUs (AMD EPYC), summing to 2.5 min.", "r²SCAN+rVV10 single point with band energies, 3 runs (66 atoms, 64 k-points, spin-polarised): from 58 s (bands at 15 k-points) to 80 s (bands at 61 k-points) on 16 vCPUs (AMD EPYC), summing to 3.6 min.", "Together these used 3.2 vCPU-hours."]}}